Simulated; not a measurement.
{"formula": "MnBPO4(OH)2", "space_group": "P3_121", "property": "electric field gradients and quadrupole couplings", "method": {"name": "r²SCAN+U (U = 1.7 eV on Mn)", "program": "dft", "known_error": "In our tests on 74 crystals, none a known magnet or with a U, 83 quadrupole couplings lay typically 10% from the measured ones, but small ones can be far off, and in four salts with nearly degenerate d orbitals Fe's Mössbauer splittings were mostly 1.6 to 3 times too large."}, "notes": ["The gradients are for atoms at rest. Vzz is the tensor's principal value of largest size. A coupling is the size of eQVzz/h, for the isotope's tabulated quadrupole moment Q (Stone, IAEA, INDC(NDS)-0833, 2021). A site's number counts its element's sites in the structure's order.", "The gradients are those of the magnetic state, whose order, uneven filling of the orbitals or slight distortion can give a site a gradient or an asymmetry that the structure's symmetry forbids. Where it makes a site's atoms differ, the largest is given. An NQR line leaves out the hyperfine field of that order, which would split it.", "Our tests had no ²H. Where water or a CH₃, NH₃ or NH₄ group turns, a measured coupling is an average, and can be far smaller.", "The remaining notes are on the crystal's structure and ground state.", "In our tests on oxides of divalent Mn or Ni, the gap in r²SCAN with a U was mostly too narrow, by up to 1.8 eV.", "r²SCAN+U can choose the wrong magnetic order, or give one to a crystal that really has none."], "caution": "Some of these results are doubtful; see the notes after them.", "values": {"sites": {"Mn1": {"Vzz_1e21_V_per_m2": -2.67, "asymmetry": 0.54, "isotope": "55Mn", "quadrupole_coupling_size_MHz": 21.3, "highest_NQR_line_MHz": 6.07}, "Mn2": {"Vzz_1e21_V_per_m2": 2.41, "asymmetry": 0.52, "isotope": "55Mn", "quadrupole_coupling_size_MHz": 19.2, "highest_NQR_line_MHz": 5.49}, "H1": {"Vzz_1e21_V_per_m2": 3.89, "asymmetry": 0.1, "isotope": "2H", "quadrupole_coupling_size_MHz": 0.269, "highest_NQR_line_MHz": 0.209}, "H2": {"Vzz_1e21_V_per_m2": 3.66, "asymmetry": 0.1, "isotope": "2H", "quadrupole_coupling_size_MHz": 0.253, "highest_NQR_line_MHz": 0.196}, "B": {"Vzz_1e21_V_per_m2": -0.35, "asymmetry": 0.83, "Vzz_axis": "at 19° to its shortest bond (to O)", "isotope": "11B", "quadrupole_coupling_size_MHz": 0.346, "highest_NQR_line_MHz": 0.192}, "P": {"Vzz_1e21_V_per_m2": -2.13, "asymmetry": 0.58}, "O1": {"Vzz_1e21_V_per_m2": 8.93, "asymmetry": 0.4, "isotope": "17O", "quadrupole_coupling_size_MHz": 5.53, "highest_NQR_line_MHz": 1.61}, "O2": {"Vzz_1e21_V_per_m2": 12.1, "asymmetry": 0.31, "isotope": "17O", "quadrupole_coupling_size_MHz": 7.49, "highest_NQR_line_MHz": 2.21}, "O3": {"Vzz_1e21_V_per_m2": 8.98, "asymmetry": 0.41, "isotope": "17O", "quadrupole_coupling_size_MHz": 5.56, "highest_NQR_line_MHz": 1.62}, "O4": {"Vzz_1e21_V_per_m2": 12.1, "asymmetry": 0.99, "isotope": "17O", "quadrupole_coupling_size_MHz": 7.51, "highest_NQR_line_MHz": 1.99}, "O5": {"Vzz_1e21_V_per_m2": -10.9, "asymmetry": 0.98, "isotope": "17O", "quadrupole_coupling_size_MHz": 6.74, "highest_NQR_line_MHz": 1.79}, "O6": {"Vzz_1e21_V_per_m2": 11.4, "asymmetry": 0.59, "isotope": "17O", "quadrupole_coupling_size_MHz": 7.06, "highest_NQR_line_MHz": 2.0}}}, "structure": {"cell": {"a": 7.559, "c": 12.937}, "sites": [["Mn", "3a", 0.1229, 0, "1/3"], ["Mn", "3b", 0.2558, 0, "5/6"], ["H", "6c", 0.0241, 0.6262, 0.267], ["H", "6c", 0.2851, 0.5995, 0.0709], ["B", "6c", 0.2404, 0.5483, 0.5379], ["P", "6c", 0.0881, 0.3334, 0.9014], ["O", "6c", 0.0137, 0.2248, 0.3343], ["O", "6c", 0.0453, 0.4571, 0.4827], ["O", "6c", 0.0773, 0.8658, 0.4899], ["O", "6c", 0.1544, 0.7508, 0.275], ["O", "6c", 0.2087, 0.5852, 0.1341], ["O", "6c", 0.2453, 0.7145, 0.6025]], "relaxed_in": "r²SCAN+U (U = 1.7 eV on Mn)", "starting_structure": "a calculated one from the Materials Cloud three-dimensional crystals database, as copied in the data set Massive Atomic Diversity"}, "ground_state": {"method": "r²SCAN+U", "program": "dft", "energy_above_hull_meV_per_atom": 0, "magnetic_order": "ferrimagnetic", "kind_of_order_is_decided_in_this_method": false}, "notes_on_the_results": {"notes": ["By Löwdin's projections, B's p orbital along the axis of Vzz holds 0.57 electrons, and the two across it 0.58 each on average. These counts move charge from anions to cations, so they compare only between sites with like neighbours, and to about 0.03 electron. In our tests an imbalance of under 0.2 electron followed the gradient poorly.", "Where the asymmetry is near 1, Vzz's sign and axis say little.", "The remaining notes are on the crystal's structure and ground state.", "The magnetic order is undecided, since the lowest states are too close to rank with confidence. Its opposed Mn moments are equal, as in an antiferromagnet, and it counts as ferrimagnetic only because no symmetry relates their sites."]}, "run_times": {"this_property": ["r²SCAN+U single point with electric field gradients (66 atoms, 72 k-points, spin-polarised): 69 s on 16 vCPUs (AMD EPYC).", "r²SCAN+U single point (66 atoms, 72 k-points, spin-polarised): 2.1 min on 16 vCPUs (AMD EPYC).", "Together these used 53 vCPU-minutes."]}}